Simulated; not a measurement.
{"formula": "Dy3BeCrS7", "space_group": "P6_3", "property": "altermagnetism and spin splitting", "method": {"name": "r²SCAN", "program": "our DFT code", "known_error": "Its classing of a given order agreed with a second analysis for all 137 antiferromagnets in our tests, and r²SCAN overstated the largest splitting by 40% in the one metal that we set against photoemission (Yang et al., arXiv:2405.12575)."}, "notes": ["These values belong to the calculated collinear order, which may well not be the real one, and another order would have others.", "A mean splitting is over a k-mesh with points where symmetry allows no splitting, which in our tests made it typically 5% too low, and can hide most of a small one.", "The class leaves out the moments of the 4f electrons that are held in the core, and so holds only while those have no order of their own.", "The remaining notes are on the crystal's structure and ground state.", "Dy is calculated as trivalent, with its 4f electrons held in the core, so their moment and levels are left out. Its PAW file is pslibrary's, regenerated with an added f projector that was set by agreement with VASP.", "r²SCAN can choose the wrong magnetic order, or give one to a crystal that really has none."], "caution": "Some of these results are doubtful; see the notes after them.", "structure": {"cell": {"a": 9.552, "c": 6.016}, "sites": [["Dy", "6c", 0.1552, 0.3949, 0], ["Be", "2b", "1/3", "2/3", 0.4127], ["Cr", "2a", 0, 0, 0.3301], ["S", "2b", "1/3", "2/3", 0.7629], ["S", "6c", 0.096, 0.2275, 0.5863], ["S", "6c", 0.1005, 0.5785, 0.2788]], "relaxed_in": "r²SCAN", "starting_structure": "a calculated one from the Materials Project"}, "values": {"is_altermagnet_without_4f_moments": true, "largest_spin_moment_within_a_sphere_without_4f_moments_μB": 2.62, "wave_type": "g", "mean_splitting_in_the_top_1_eV_of_filled_states_eV": 0.016, "mean_splitting_in_the_bottom_1_eV_of_empty_states_eV": 0.019, "largest_splitting_in_those_filled_states_eV": 0.089, "is_clearly_below_other_sorts_of_order": false, "best_other_order_less_best_altermagnet_meV_per_magnetic_atom": 0.0}, "ground_state": {"method": "r²SCAN", "program": "our DFT code", "energy_above_hull_meV_per_atom": 43, "magnetic_order_without_4f_moments": "antiferromagnetic"}, "notes_on_the_results": {"notes": ["In the calculated order, spins are opposed in all of the Cr–Cr pairs at 3.01 Å. The real crystal's pattern can be another.", "It is an altermagnet, of g-wave type. No translation or inversion takes one spin's atoms to the other's, but a sixfold screw rotation does. So the two spins' bands are split, with a sign that changes across four surfaces through Γ. Of the orders that were searched, the best that isn't an altermagnet lies within 0.5 meV per Cr of it, which is too close to rank. That compares the best order of each sort on the structure and k-points of the search's rougher runs, and so leaves out what each gains by relaxing. The two oppose about the same shares of the near pairs of spins, so a list of orders by those shares may show them as one. An order that alternates from cell to cell is no altermagnet. For each of the 3 distinct ways to double the cell, the one that is most like this order was also run, with no atom moved from this order's own relaxed structure. The lowest of those, which alternates across the (100) planes, lies within 0.5 meV per Cr of it, which is too close to rank. The energy that is given for the best other order counts the lowest of the doubled cells too.", "The splittings leave out spin–orbit coupling, and are between each band and the same band of the other spin at its k-point. The largest splitting found in the top 1 eV of the filled states is 0.089 eV, between −0.87 and −0.79 eV from the valence top, at a point near k = (0.4, 0.2, 0.43). Bands are paired in order of energy, which understates a splitting where they cross. Here k is in the reciprocal axes of the conventional cell.", "The remaining notes are on the crystal's structure and ground state.", "Without a U, the gap in r²SCAN of a compound with moments on an open d shell can be several times too narrow."]}, "run_times": {"this_property": ["Our DFT code, r²SCAN single point, 3 runs (48 atoms, 48 k-points, spin-polarised): 34 to 80 s each on 16 vCPUs (AMD EPYC), summing to 2.9 min."]}}